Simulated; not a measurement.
{"formula": "CsVF3", "space_group": "Pm-3m", "property": "effective masses", "method": {"name": "r²SCAN+U without spin–orbit coupling or phonons, as the bare bands' conductivity masses, averaged over each edge's carriers at 300 K", "program": "The DFT code and BoltzTraP2 26.3.1"}, "notes": ["The distance to the next band is the least at one k-point, among the states within 0.1 eV of the edge.", "The moments are held in their order, which a real crystal may have lost at 300 K. Another order, even of nearly the same energy, can halve or double a heavy mass.", "These masses can depend strongly on the U, and with the same U two codes differed by a quarter in one of our tests. Real carriers in such a crystal may hop as small polarons, which are left out.", "The remaining notes are on the crystal's structure and ground state.", "In our tests on five chlorides and bromides, the gap in r²SCAN with a U was up to 1.5 eV too narrow. We have tested no fluoride, whose gap may be several eV too narrow.", "r²SCAN+U can choose the wrong magnetic order, or give one to a crystal that really has none."], "caution": "Some of these results are doubtful; see the notes after them.", "values": {"electron_mass_mₑ": 2.5, "electron_density_of_states_mass_mₑ": 5.1, "effective_density_of_conduction_states_at_300_K_per_cm3": 2.9e+20, "distance_to_the_next_conduction_band_of_its_spin_eV": 0.0, "hole_mass_mₑ": 21, "hole_density_of_states_mass_mₑ": 45, "effective_density_of_valence_states_at_300_K_per_cm3": 7.5e+21, "distance_to_the_next_valence_band_of_its_spin_eV": 0.0}, "structure": {"cell": {"a": 4.282}, "sites": [["Cs", "1a", 0, 0, 0], ["V", "1b", 0.5, 0.5, 0.5], ["F", "3c", 0, 0.5, 0.5]], "relaxed_in": "r²SCAN+U (U = 1 eV on V)", "starting_structure": "a calculated one from the Alexandria database"}, "ground_state": {"method": "r²SCAN+U", "program": "dft", "energy_above_hull_meV_per_atom": 11, "magnetic_order": "antiferromagnetic"}, "notes_on_the_results": {"notes": ["Two bands of one spin meet at the conduction bottom, to within 5 meV.", "Two bands of one spin meet at the valence top, to within 5 meV.", "The magnetic cell is twice as large as the crystal's primitive cell. That folds the bands, so the next band can be the same one, brought from another wavevector.", "The remaining notes are on the crystal's structure and ground state.", "The crystal lies 11 meV per atom above another structure of this formula, one built by analogy with a form of CsMnF₃, in space group P6_3/mmc.", "The lowest calculated mixture of competing phases rests on the fitted energy of V, with which that metal's compounds are usually off by 0.1 eV for each of its atoms, and seldom by over 0.3. Alloys and other metal-rich compounds of V are left out in r²SCAN+U, and one of them might lower the mixture."], "on_the_method": {"known_error": "We have no test on magnets or on bands as narrow as its holes', whose masses depend strongly on the functional and the U, and whose real carriers often hop as small polarons."}}, "run_times": {"this_property": ["r²SCAN+U single point with band energies, 2 runs (10 atoms, 6×6×6 k-mesh, spin-polarised): 15 s (bands at 20 k-points) and 15 s (bands at 1 k-point) on 4 vCPUs (Intel Xeon).", "r²SCAN+U single point with band energies, 4 runs (10 atoms, 6×6×6 k-mesh, spin-polarised): from 5 s (bands at 120 k-points) to 21 s (bands at 320 k-points) on 16 vCPUs, summing to 54 s.", "BoltzTraP2, band interpolation and Boltzmann transport (10 atoms, 12 bands, 209 irreducible k-points): 10 s on 4 vCPUs (Intel Xeon).", "Together these used 17 vCPU-minutes."]}}